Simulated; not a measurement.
{"formula": "LiBH4", "space_group": "Pnma", "property": "relaxed structure and formation energy", "method": {"name": "r²SCAN", "program": "dft", "known_error": "On compounds other than oxides and halides in our tests, it missed measured formation enthalpies by 0.06 eV per atom and volumes by 1.6% on average. Its competing phases and elements may have used any of our builds. Put on one zero, their energies agreed within 0.13 meV per atom in nine of ten, but about one magnetic run in fifty ended in another state."}, "notes": ["A learned potential took the relaxation's first steps, and DFT finished it. No distortion of lower symmetry was looked for, except any that an order of spins or orbitals brings, so the crystal may be unstable against one.", "The hull is built from a list of measured and predicted phases of these elements, in the same method. Most of those were relaxed by a learned potential and then loosely by DFT, which in a few left the potential's cell as it was.", "The formation energy leaves out zero-point energy, which matters with so much hydrogen.", "A label such as H1 counts that element's sites, in the structure's order.", "The formation energy is relative to bcc Li, α-rhombohedral B and H₂ molecules.", "The gap in r²SCAN is typically 20 to 30% too narrow, by our tests."], "values": {"formation_energy_eV_per_atom": -0.374, "energy_above_hull_meV_per_atom": 0, "cohesive_energy_eV_per_atom": 3.23, "band_gap_eV": 7.61, "gap_is_direct": true, "least_direct_gap_eV": 7.61, "density_g_per_cm3": 0.7, "volume_Å3_per_atom": 8.57, "magnetic_order": "none", "dimensions_of_bonding": 3, "is_polar": false, "nearest_neighbours_Å": {"B–H": 1.22, "Li–H": 1.97}, "neighbours": {"Li": "9 H at 1.97 to 2.29 Å", "B": "4 H at 1.22 Å", "H1": "1 B at 1.22 Å and 2 Li at 1.97 and 2.05 Å", "H2": "1 B at 1.22 Å and 3 Li (1 at 2.16 and 2 at 2.25 Å)", "H3": "1 B at 1.22 Å and 2 Li at 1.98 and 2.29 Å"}, "shortest_distances_of_other_pairs_Å": {"Li–B": 2.32, "Li–Li": 3.47}, "lowest_mixture_of_other_formulas": [{"formula": "LiBH3", "space_group": "C2/m", "share_of_atoms": 0.833, "formation_energy_eV_per_atom": -0.373, "structure_is_from": "Alexandria"}, {"formula": "H2", "share_of_atoms": 0.167}], "energy_above_that_mixture_meV_per_atom": -63}, "measured": ["The measured enthalpy of formation is −0.329 eV per atom, at 298 K, by solution calorimetry, taken here to be of the form with space group Pnma (assessed by El Kharbachi et al., Calphad, 2012).", "The measured bulk modulus is 14.5 GPa (quoted by Hagemann et al., Phase Transitions, 2009).", "The measured heat capacity is 13.77 J/(K·mol of atoms), at 298.15 K (quoted by the CRC Handbook of Chemistry and Physics, 2000).", "The measured standard entropy is 12.64 J/(K·mol of atoms), at 298.15 K (quoted by Burkmann et al., Physical Chemistry Chemical Physics, 2025).", "The measured activation energy for migration of its Li atoms is 0.68 eV, of conduction, which may include making the defects, by impedance spectroscopy, on a pressed pellet (de Kort et al., Molecules, 2022).", "A measured enthalpy of formation is usually for about 298 K, and from the elements in their standard states. It includes zero-point motion and the heat that the compound and its elements take up from 0 K, which a calculated formation energy leaves out.", "Measured: density 660 kg/m³ (298 K).", "Measured: density 0.66 g/cm³ (orthorhombic).", "Measured: formation enthalpy -194.2 kJ/mol.", "Measured: formation enthalpy -45 kcal/mol (298 K).", "Measured: formation enthalpy -190 kJ/mol (at 298 K, by solution calorimetry)."], "structure": {"cell": {"a": 7.189, "b": 4.369, "c": 6.548}, "sites": [["Li", "4c", 0.1563, 0.25, 0.1138], ["B", "4c", 0.3105, 0.25, 0.4257], ["H", "4c", 0.4038, 0.25, 0.2695], ["H", "4c", 0.4105, 0.25, 0.5757], ["H", "8d", 0.2099, 0.0258, 0.4243]], "relaxed_in": "r²SCAN", "before_relaxation": {"source": "a calculated one from the Materials Project", "space_group": "Pnma", "cell": {"a": 6.951, "b": 4.338, "c": 6.62}, "sites": [["Li", "4c", 0.1598, 0.25, 0.1091], ["B", "4c", 0.3035, 0.25, 0.4283], ["H", "4c", 0.3998, 0.25, 0.2741], ["H", "4c", 0.4082, 0.25, 0.5756], ["H", "8d", 0.199, 0.0253, 0.4274]]}}, "notes_on_the_results": {"notes": ["Through its 9 H, Li shares a face with 1 B, edges with 2 Li and 3 B, and corners with 8 Li. Through its 4 H, B shares a face with 1 Li, and edges with 3 Li.", "Another structure of this formula, one from the Materials Project in space group Pnma too, lies 1 meV per atom above the crystal, which counts as a tie, and its volume is about 2% larger.", "No moments survive from a start with parallel spins.", "The band gap is direct, at Γ."]}, "run_times": {"relaxation_and_ground_state": ["r²SCAN single point, 2 runs (24 atoms): 5 s (48 k-points, spin-polarised) and 10 s (200 k-points) on 4 vCPUs.", "r²SCAN relaxation (24 atoms, 48 k-points, 6 steps): 6 s on 16 vCPUs (AMD EPYC).", "r²SCAN single point with band energies, 2 runs (24 atoms, 48 k-points): 7 s (bands at 11 k-points) and 14 s (bands at 78 k-points) on 4 vCPUs (Intel Xeon).", "Together these used 4.0 vCPU-minutes."]}}